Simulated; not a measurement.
{"formula": "InAlN2", "space_group": "I-42d", "property": "Raman spectrum", "method": {"name": "harmonic modes at Γ, from force constants, Born charges and Raman tensors by perturbation theory in r²SCAN, with Placzek's formula for a powder's areas at 532 nm and 300 K, off resonance", "program": "The DFT code, with our own scripts for the modes, their symmetries and their areas", "known_error": "In our tests on 40 insulators, half of 110 measured Raman lines were met within 1.4%, and nine in ten within 7%; the line of largest area was the one that is measured strongest in 8 of 10 crystals (whose spectra we took from memory), and no efficiency was set against a measured one."}, "notes": ["Strongest means of largest area. Widths aren't calculated, and a narrow line may stand taller.", "Only a few kinds of bond are examined in naming a mode's motion, so it may also stretch others.", "The remaining notes are on the crystal's structure and ground state.", "The gap in r²SCAN is typically 20 to 30% too narrow, by our tests."], "caution": "Some of these results are doubtful; see the notes after them.", "structure": {"cell": {"a": 4.707, "c": 9.184}, "sites": [["In", "4a", 0, 0, 0], ["Al", "4b", 0, 0, 0.5], ["N", "8d", 0.2985, 0.25, 0.125]], "relaxed_in": "r²SCAN", "starting_structure": "a calculated one from the Alexandria database"}, "values": {"lines_allowed_by_symmetry": 13, "strongest_line_cm-1": 599, "strongest_line_percent_of_area": 57, "strongest_line_efficiency_1e-9_per_cm_per_sr": 350, "total_efficiency_1e-9_per_cm_per_sr": 600, "lines": [{"frequency_cm-1": 152, "symmetry": "E", "area_percent_of_strongest": 1, "kinetic_energy_and_motion": "In 92%"}, {"frequency_cm-1": 174, "symmetry": "B1", "area_percent_of_strongest": "<1", "kinetic_energy_and_motion": "In 94%"}, {"frequency_cm-1": 224, "symmetry": "B2", "area_percent_of_strongest": 3, "kinetic_energy_and_motion": "Al 48%, In 30%, N 23%"}, {"frequency_cm-1": 294, "symmetry": "E", "area_percent_of_strongest": "<1", "kinetic_energy_and_motion": "Al 49%, In 29%, N 22%"}, {"frequency_cm-1": 411, "symmetry": "E", "area_percent_of_strongest": 1, "kinetic_energy_and_motion": "Al 79%, N 16%"}, {"frequency_cm-1": 473, "symmetry": "B1", "area_percent_of_strongest": "<1", "kinetic_energy_and_motion": "Al 83%"}, {"frequency_cm-1": 513, "symmetry": "E", "area_percent_of_strongest": 27, "kinetic_energy_and_motion": "N 93%"}, {"frequency_cm-1": 539, "symmetry": "B2", "area_percent_of_strongest": 19, "kinetic_energy_and_motion": "N 82%, Al 15%"}, {"frequency_cm-1": 589, "symmetry": "E", "area_percent_of_strongest": 17, "kinetic_energy_and_motion": "N 67%, Al 32%; stretches Al–N"}, {"frequency_cm-1": 599, "symmetry": "A1", "area_percent_of_strongest": 100, "kinetic_energy_and_motion": "N 100%"}, {"frequency_cm-1": 640, "symmetry": "B1", "area_percent_of_strongest": 3, "kinetic_energy_and_motion": "N 86%; stretches Al–N"}, {"frequency_cm-1": 676, "symmetry": "E", "area_percent_of_strongest": 1, "kinetic_energy_and_motion": "N 79%, Al 21%; stretches Al–N"}, {"frequency_cm-1": 702, "symmetry": "B2", "area_percent_of_strongest": "<1", "kinetic_energy_and_motion": "N 79%, Al 21%; stretches Al–N"}], "optical_modes_by_where_symmetry_allows_them": {"Raman": "A1 + 3B1", "Raman and infrared": "3B2 + 6E", "neither Raman nor infrared": "2A2"}, "mean_electronic_permittivity": 5.6}, "ground_state": {"method": "r²SCAN", "program": "dft", "energy_above_hull_meV_per_atom": 35, "magnetic_order": "none"}, "notes_on_the_results": {"notes": ["In the vibration at 599 cm⁻¹, with the largest move of an atom taken as 0.1 Å, the first-order changes of length include +0.05 Å for Al–N (1.90 Å long) and −0.06 Å for In–N (2.16 Å long).", "With a least direct gap of only 1.81 eV in r²SCAN, the Raman strengths are rough, and in our test a gap of 1.2 eV gave ZnO the wrong strongest line. They grow fast as a gap narrows, so any error in the gap shows in them, and a laser of 2.33 eV that is near the real gap, or above it, gives other strengths, by resonance.", "Polar modes are given at their transverse frequencies, with only the Raman area that is scattered within about 15 cm⁻¹ of those. Their longitudinal and oblique waves scatter at other frequencies, up to 795 cm⁻¹, and are left out of the lines, the total and the shares.", "A separate calculation of its harmonic spectrum, by frozen waves, found no imaginary mode at its own wavevectors.", "The remaining notes are on the crystal's structure and ground state.", "Another structure of this formula, one from the Materials Project in space group Pna2_1, lies 22 meV per atom below the crystal."]}, "run_times": {"this_property": ["r²SCAN DFPT Γ-point phonons, permittivity and Born charges with their ground state (8 atoms, 128 k-points, further k-points of its own for the field's response): 21 s on 16 vCPUs (AMD EPYC).", "r²SCAN DFPT Raman tensors and χ⁽²⁾ with their ground state (8 atoms, 5×5×5 k-mesh, 9×9×9 k-mesh for the density and further k-points of its own for the field's response): 98 s on 16 vCPUs (AMD EPYC).", "Together these used 32 vCPU-minutes."]}}